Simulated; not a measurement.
{"material": "6 layers of WSe₂, stacked as AbA CaC AbA BcB CaC AbA", "series": ["6 layers of WSe₂: the stacking changes"], "method": "Plane-wave PAW DFT in VASP, with static nuclei and a dipole correction, for a free-standing stack. It's relaxed in r²SCAN+rVV10 at 380 eV and 12×12 k-points, and again in each of rev-vdW-DF2, optB86b-vdW and LDA, on that method's own lattice. The lattice is the lone layer's. HSE06-D3(BJ) gives single points on the r²SCAN+rVV10 structures, at 350 eV and 6×6 k-points. Levels are generalised Kohn–Sham ones, on the mesh and the lines of symmetry, or for HSE06 on its mesh and at the main method's edges and valleys. Spin–orbit coupling is left out unless it's named, and starts with spin were tried in r²SCAN+rVV10. Each layer's type of structure is assumed, and it may never have been made in that form. The stacking is chosen, and keeps its threefold symmetry. It needn't be the lowest. The FFT grids are set by hand, so that compared runs share them, and VASP warns wherever one is under its accurate size.", "definitions": "A stacking's letters are its planes' sites from the bottom, with capitals for the anions and a space between layers. Two layers are parallel if the sites run the same way from the first plane of each to its second. The binding energy is against the layers alone on the same lattice, per area of one interface, and a spacing is between the facing planes of atoms. The potential's step is the electrostatic potential in the vacuum above less that below, and so is positive where the dipole points up. An electron's vacuum level is that much higher below than above. The polarisation is the dipole per area, which is ε₀ times the step. The moved electrons are those that cross the middle of a gap as the layers are put together.", "known_errors": ["Against measurements, r²SCAN+rVV10's mean absolute error, as a share of their mean, is 16% for the steps of BN's and four dichalcogenides' parallel stacks of 2 to 6 layers (chiefly Wang et al., arXiv:2108.07659, and Cao et al., arXiv:2407.20303; 14 values, mostly too low; 18% in changes between like cases, with 13 of 16 the right way; mark met); 0.3% for hexagonal layers' lattice constants, against their bulk crystals' (11 values, mostly too high; 2.2% in changes between like cases, with 53 of 53 the right way; mark met); 1.6% for the distances between layers' middles, against their bulk crystals' (13 values, mostly too high; 3.4% in changes between like cases, with 67 of 67 the right way; mark met). The marks are our own, and were set beforehand.", "r²SCAN+rVV10's steps are 10% off measured ones in bilayers and 20% in thicker stacks, for BN and dichalcogenides. It puts MoS₂'s above those of WS₂, MoSe₂ and WSe₂, where the one study of all four puts it lowest.", "The LDA has no long-range dispersion. Its binding energies in an early sample of bilayers differ from r²SCAN+rVV10's by 34% (144 cases, mostly below, and 50% at worst).", "Band edges and gaps weren't checked against measurements. These methods' gaps, HSE06's included, are usually under a free layer's quasiparticle gap."], "layers": [{"layer": "WSe₂", "structure": "trigonal prismatic (H)", "r²SCAN+rVV10": {"own_lattice_constant_A": 3.303, "strain_percent": 0.0, "size_of_its_own_step_V": 0.0}}], "each_layer_against_the_one_below": ["parallel", "parallel", "parallel", "parallel", "parallel"], "lattice_constant_A": {"r²SCAN+rVV10": 3.303, "rev-vdW-DF2": 3.299, "optB86b-vdW": 3.297, "LDA": 3.252}, "binding_energy_meV_per_A2": {"r²SCAN+rVV10": 21.92, "LDA": 12.44}, "spacings_from_the_bottom_A": {"r²SCAN+rVV10": [3.277, 3.268, 3.268, 3.269, 3.277], "rev-vdW-DF2": [3.184, 3.184, 3.185, 3.184, 3.184], "optB86b-vdW": [3.198, 3.198, 3.198, 3.197, 3.197], "LDA": [3.078, 3.086, 3.087, 3.085, 3.077]}, "potential's_step_mV": {"r²SCAN+rVV10": -146.6, "rev-vdW-DF2": -160.4, "optB86b-vdW": -152.1, "LDA": -196.9, "HSE06-D3(BJ)": -138.3}, "methods_agree_on_its_sign": "yes", "polarisation_pC_per_m": {"r²SCAN+rVV10": -1.298, "rev-vdW-DF2": -1.42, "optB86b-vdW": -1.347, "LDA": -1.743, "HSE06-D3(BJ)": -1.225}, "rise_of_the_mean_potential_at_the_atoms_from_each_layer_to_the_next_mV": {"r²SCAN+rVV10": [53.8, -47.7, -48.9, -49.1, -54.6], "rev-vdW-DF2": [61.0, -52.2, -53.4, -53.6, -62.2], "rev-vdW-DF2 with spin–orbit coupling": [60.0, -51.5, -53.0, -53.2, -61.5], "optB86b-vdW": [57.3, -49.4, -50.7, -50.8, -58.5], "LDA": [76.6, -64.0, -65.4, -65.5, -78.4], "HSE06": [51.3, -45.0, -46.1, -46.2, -52.1]}, "electrons_moved_up_across_each_gap_1e12_per_cm2": {"r²SCAN+rVV10": [-1.51, 1.48, 1.45, 1.45, 1.49]}, "gap_eV": {"r²SCAN+rVV10": 1.178, "rev-vdW-DF2": 0.978, "rev-vdW-DF2 with spin–orbit coupling": 0.795, "optB86b-vdW": 1.01, "LDA": 0.874, "HSE06": 1.576}, "valence_and_conduction_edges_against_the_vacuum_above_eV": {"r²SCAN+rVV10": [-5.142, -3.963], "rev-vdW-DF2": [-5.168, -4.189], "rev-vdW-DF2 with spin–orbit coupling": [-5.085, -4.29], "optB86b-vdW": [-5.128, -4.119], "LDA": [-5.162, -4.288], "HSE06": [-5.313, -3.737]}, "their_places": {"r²SCAN+rVV10": ["Γ, with 0%, 2%, 9%, 30%, 44% and 16% on the layers from the bottom", "0.56 of the way from Γ to K, with 13%, 38%, 31%, 14%, 4% and 1% on the layers from the bottom"], "rev-vdW-DF2 with spin–orbit coupling": ["K, with 0%, 0%, 0%, 0%, 1% and 99% on the layers from the bottom", "0.56 of the way from Γ to K, with 14%, 40%, 30%, 12%, 3% and 0% on the layers from the bottom"], "HSE06": ["Γ, with 0%, 2%, 11%, 31%, 41% and 14% on the layers from the bottom", "0.56 of the way from Γ to K, with 12%, 37%, 31%, 15%, 4% and 1% on the layers from the bottom"]}, "r²SCAN+rVV10_structure": {"cell_A": [[2.8606, -1.6516, 0.0], [2.8606, 1.6516, 0.0], [0.0, 0.0, 51.0]], "fractional_positions": {"Se": "0.0000 0.0000 0.1434; 0.0000 0.0000 0.2088; 0.6667 0.6667 0.2731; 0.6667 0.6667 0.3385; 0.0000 0.0000 0.4026; 0.0000 0.0000 0.4680; 0.3333 0.3333 0.5320; 0.3333 0.3333 0.5974; 0.6667 0.6667 0.6615; 0.6667 0.6667 0.7269; 0.0000 0.0000 0.7912; 0.0000 0.0000 0.8566", "W": "0.3333 0.3333 0.1761; 0.0000 0.0000 0.3058; 0.3333 0.3333 0.4353; 0.6667 0.6667 0.5647; 0.0000 0.0000 0.6942; 0.3333 0.3333 0.8239"}}, "run_times": ["r²SCAN+rVV10 relaxation in VASP, 3 runs (3 atoms): 64 to 159 s each on 8 vCPUs (AMD EPYC).", "r²SCAN+rVV10 relaxation in VASP (18 atoms): 1,150 s on 16 vCPUs (Intel Xeon).", "r²SCAN+rVV10 single point and bands in VASP (18 atoms): 465 s on 32 vCPUs (Intel Xeon).", "rev-vdW-DF2 relaxation in VASP, 2 runs (3 atoms): 74 to 81 s each on 8 vCPUs (AMD EPYC).", "rev-vdW-DF2 relaxation in VASP (18 atoms): 437 s on 16 vCPUs (AMD EPYC).", "rev-vdW-DF2 single point and bands in VASP (18 atoms): 167 s on 32 vCPUs (Intel Xeon).", "rev-vdW-DF2 single point and bands with spin–orbit coupling in VASP (18 atoms): 1,355 s on 32 vCPUs (Intel Xeon).", "optB86b-vdW relaxation in VASP, 2 runs (3 atoms): 79 to 81 s each on 8 vCPUs (AMD EPYC, Intel Xeon).", "optB86b-vdW relaxation in VASP (18 atoms): 317 s on 16 vCPUs (AMD EPYC).", "optB86b-vdW single point and bands in VASP (18 atoms): 242 s on 32 vCPUs (AMD EPYC).", "LDA relaxation in VASP, 2 runs (3 atoms): 29 to 35 s each on 8 vCPUs (AMD EPYC).", "LDA relaxation in VASP (18 atoms): 461 s on 16 vCPUs (AMD EPYC).", "LDA single point and bands in VASP (18 atoms): 273 s on 32 vCPUs (AMD EPYC).", "r²SCAN+rVV10 single points with spin in VASP (18 atoms): 1,884 s on 16 vCPUs (Intel Xeon).", "r²SCAN+rVV10 single points of the layers, together and alone, in VASP (18 atoms): 884 s on 16 vCPUs (AMD EPYC).", "HSE06-D3(BJ) single point in VASP (18 atoms): 1,911 s on 32 vCPUs (AMD EPYC)."]}